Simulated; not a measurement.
{"formula": "NaAlP2S6", "space_group": "Fdd2", "property": "infrared spectrum", "method": {"name": "r²SCAN, from the harmonic vibrations at Γ and the Born charges", "program": "dft", "known_error": "In our tests of r²SCAN on 200 measured infrared and Raman lines of 41 crystals, half of the frequencies were within 1.6% and nine in ten within 7%, soft ones worst, but no intensity was compared with a measurement."}, "notes": ["By symmetry, the optical modes are 14A2, seen in Raman spectra alone; and 13A1 + 15B1 + 15B2, seen in both Raman and infrared spectra.", "Only a few kinds of bond are examined in naming a mode's motion, so it may also stretch others.", "The lines are at their harmonic, transverse frequencies. Stability away from Γ wasn't calculated. Intensities are areas, averaged over directions and for a mole of the formula as it's written. A relative one has the largest as 100, and is null where symmetry forbids the line. Brackets give the direction of the field that is absorbed. Only the main shares of the kinetic energy are given.", "The remaining notes are on the crystal's structure and ground state.", "The gap in r²SCAN is typically 20 to 30% too narrow, by our tests."], "caution": "Some of these results are doubtful; see the notes after them.", "structure": {"cell": {"a": 8.198, "b": 11.026, "c": 20.862}, "sites": [["Na", "8a", 0, 0, 0], ["Al", "8a", 0, 0, 0.3361], ["P", "16b", 0.1102, 0.4409, 0.6758], ["S", "16b", 0.0038, 0.2786, 0.8487], ["S", "16b", 0.03, 0.2392, 0.5099], ["S", "16b", 0.034, 0.267, 0.668]], "relaxed_in": "r²SCAN", "starting_structure": "a calculated one from the Materials Project"}, "values": {"infrared_active_lines": 43, "strongest_line_cm-1": 593, "its_intensity_km_per_mol": 418, "total_intensity_km_per_mol": 3393, "highest_polar_longitudinal_frequency_cm-1": 617, "lines": [{"frequency_cm-1": 61, "symmetry": "B2 (∥ b)", "relative_intensity": 0, "raman_active": true, "kinetic_energy": "S 77%, P 18%"}, {"frequency_cm-1": 75, "symmetry": "B1 (∥ a)", "relative_intensity": 0, "raman_active": true, "kinetic_energy": "S 75%, P 18%"}, {"frequency_cm-1": 81, "symmetry": "B1 (∥ a)", "relative_intensity": 0, "raman_active": true, "kinetic_energy": "S 55%, Na 40%"}, {"frequency_cm-1": 98, "symmetry": "B2 (∥ b)", "relative_intensity": 0, "raman_active": true, "kinetic_energy": "Na 55%, S 33%"}, {"frequency_cm-1": 107, "symmetry": "B2 (∥ b)", "relative_intensity": 2, "raman_active": true, "kinetic_energy": "S 76%, Al 17%"}, {"frequency_cm-1": 113, "symmetry": "A1 (∥ c)", "relative_intensity": 7, "raman_active": true, "kinetic_energy": "S 63%, Na 29%"}, {"frequency_cm-1": 114, "symmetry": "A2", "relative_intensity": null, "raman_active": true, "kinetic_energy": "Na 71%, S 25%"}, {"frequency_cm-1": 118, "symmetry": "B2 (∥ b)", "relative_intensity": 0, "raman_active": true, "kinetic_energy": "S 69%"}, {"frequency_cm-1": 124, "symmetry": "A2", "relative_intensity": null, "raman_active": true, "kinetic_energy": "S 92%"}, {"frequency_cm-1": 129, "symmetry": "A1 (∥ c)", "relative_intensity": 4, "raman_active": true, "kinetic_energy": "S 56%, Na 35%"}, {"frequency_cm-1": 136, "symmetry": "B1 (∥ a)", "relative_intensity": 1, "raman_active": true, "kinetic_energy": "S 71%, Na 19%"}, {"frequency_cm-1": 143, "symmetry": "A2", "relative_intensity": null, "raman_active": true, "kinetic_energy": "S 73%, P 26%"}, {"frequency_cm-1": 143, "symmetry": "B1 (∥ a)", "relative_intensity": 0, "raman_active": true, "kinetic_energy": "S 45%, Na 33%"}, {"frequency_cm-1": 152, "symmetry": "B1 (∥ a)", "relative_intensity": 10, "raman_active": true, "kinetic_energy": "S 53%, Na 26%"}, {"frequency_cm-1": 158, "symmetry": "A1 (∥ c)", "relative_intensity": 3, "raman_active": true, "kinetic_energy": "S 77%, Na 20%"}, {"frequency_cm-1": 166, "symmetry": "B2 (∥ b)", "relative_intensity": 5, "raman_active": true, "kinetic_energy": "Na 59%, S 30%"}, {"frequency_cm-1": 167, "symmetry": "B1 (∥ a)", "relative_intensity": 3, "raman_active": true, "kinetic_energy": "Na 38%, S 34%"}, {"frequency_cm-1": 170, "symmetry": "A2", "relative_intensity": null, "raman_active": true, "kinetic_energy": "S 68%, Na 20%"}, {"frequency_cm-1": 174, "symmetry": "A2", "relative_intensity": null, "raman_active": true, "kinetic_energy": "S 91%"}, {"frequency_cm-1": 175, "symmetry": "A1 (∥ c)", "relative_intensity": 0, "raman_active": true, "kinetic_energy": "S 87%"}, {"frequency_cm-1": 180, "symmetry": "B2 (∥ b)", "relative_intensity": 0, "raman_active": true, "kinetic_energy": "S 59%, Na 34%"}, {"frequency_cm-1": 202, "symmetry": "B2 (∥ b)", "relative_intensity": 27, "raman_active": true, "kinetic_energy": "S 60%, Na 16%"}, {"frequency_cm-1": 205, "symmetry": "A2", "relative_intensity": null, "raman_active": true, "kinetic_energy": "S 89%"}, {"frequency_cm-1": 206, "symmetry": "A1 (∥ c)", "relative_intensity": 14, "raman_active": true, "kinetic_energy": "S 88%"}, {"frequency_cm-1": 209, "symmetry": "B1 (∥ a)", "relative_intensity": 4, "raman_active": true, "kinetic_energy": "S 62%, Na 27%"}, {"frequency_cm-1": 217, "symmetry": "B1 (∥ a)", "relative_intensity": 4, "raman_active": true, "kinetic_energy": "S 75%"}, {"frequency_cm-1": 217, "symmetry": "A2", "relative_intensity": null, "raman_active": true, "kinetic_energy": "S 73%, Al 19%"}, {"frequency_cm-1": 224, "symmetry": "A1 (∥ c)", "relative_intensity": 10, "raman_active": true, "kinetic_energy": "S 83%, P 17%"}, {"frequency_cm-1": 226, "symmetry": "B2 (∥ b)", "relative_intensity": 20, "raman_active": true, "kinetic_energy": "S 68%, Al 25%"}, {"frequency_cm-1": 253, "symmetry": "A1 (∥ c)", "relative_intensity": 37, "raman_active": true, "kinetic_energy": "S 53%, Al 36%"}, {"frequency_cm-1": 253, "symmetry": "B2 (∥ b)", "relative_intensity": 7, "raman_active": true, "kinetic_energy": "S 52%, P 34%"}, {"frequency_cm-1": 256, "symmetry": "A2", "relative_intensity": null, "raman_active": true, "kinetic_energy": "S 79%"}, {"frequency_cm-1": 262, "symmetry": "B1 (∥ a)", "relative_intensity": 0, "raman_active": true, "kinetic_energy": "S 73%, P 24%"}, {"frequency_cm-1": 282, "symmetry": "B2 (∥ b)", "relative_intensity": 93, "raman_active": true, "kinetic_energy": "S 53%, Al 39%"}, {"frequency_cm-1": 285, "symmetry": "B1 (∥ a)", "relative_intensity": 40, "raman_active": true, "kinetic_energy": "S 59%, Al 21%, P 20%"}, {"frequency_cm-1": 287, "symmetry": "A2", "relative_intensity": null, "raman_active": true, "kinetic_energy": "S 94%"}, {"frequency_cm-1": 291, "symmetry": "A1 (∥ c)", "relative_intensity": 83, "raman_active": true, "kinetic_energy": "S 82%"}, {"frequency_cm-1": 297, "symmetry": "B1 (∥ a)", "relative_intensity": 8, "raman_active": true, "kinetic_energy": "Al 59%, S 27%"}, {"frequency_cm-1": 305, "symmetry": "B2 (∥ b)", "relative_intensity": 1, "raman_active": true, "kinetic_energy": "S 65%, Al 19%, P 15%"}, {"frequency_cm-1": 319, "symmetry": "A1 (∥ c)", "relative_intensity": 75, "raman_active": true, "kinetic_energy": "S 66%, Al 33%"}, {"frequency_cm-1": 344, "symmetry": "B1 (∥ a)", "relative_intensity": 37, "raman_active": true, "kinetic_energy": "S 56%, Al 36%"}, {"frequency_cm-1": 344, "symmetry": "A2", "relative_intensity": null, "raman_active": true, "kinetic_energy": "Al 62%, S 37%"}, {"frequency_cm-1": 359, "symmetry": "B2 (∥ b)", "relative_intensity": 2, "raman_active": true, "kinetic_energy": "S 48%, Al 44%"}, {"frequency_cm-1": 392, "symmetry": "A1 (∥ c)", "relative_intensity": 4, "raman_active": true, "kinetic_energy": "S 81%, P 18%"}, {"frequency_cm-1": 394, "symmetry": "A2", "relative_intensity": null, "raman_active": true, "kinetic_energy": "S 81%, P 17%"}, {"frequency_cm-1": 454, "symmetry": "B1 (∥ a)", "relative_intensity": 15, "raman_active": true, "kinetic_energy": "S 78%, P 21%", "motion": "stretches P–S"}, {"frequency_cm-1": 461, "symmetry": "B2 (∥ b)", "relative_intensity": 5, "raman_active": true, "kinetic_energy": "S 70%, P 25%", "motion": "stretches P–S"}, {"frequency_cm-1": 546, "symmetry": "A1 (∥ c)", "relative_intensity": 60, "raman_active": true, "kinetic_energy": "P 68%, S 32%", "motion": "stretches P–S"}, {"frequency_cm-1": 558, "symmetry": "A2", "relative_intensity": null, "raman_active": true, "kinetic_energy": "P 73%, S 26%"}, {"frequency_cm-1": 575, "symmetry": "B2 (∥ b)", "relative_intensity": 76, "raman_active": true, "kinetic_energy": "P 61%, S 38%", "motion": "stretches P–S"}, {"frequency_cm-1": 589, "symmetry": "B1 (∥ a)", "relative_intensity": 3, "raman_active": true, "kinetic_energy": "P 62%, S 35%", "motion": "stretches P–S"}, {"frequency_cm-1": 593, "symmetry": "A1 (∥ c)", "relative_intensity": 100, "raman_active": true, "kinetic_energy": "P 69%, S 30%", "motion": "stretches P–S"}, {"frequency_cm-1": 594, "symmetry": "A1 (∥ c)", "relative_intensity": 5, "raman_active": true, "kinetic_energy": "P 61%, S 38%", "motion": "stretches P–S"}, {"frequency_cm-1": 599, "symmetry": "A2", "relative_intensity": null, "raman_active": true, "kinetic_energy": "P 63%, S 36%", "motion": "stretches P–S"}, {"frequency_cm-1": 609, "symmetry": "B2 (∥ b)", "relative_intensity": 20, "raman_active": true, "kinetic_energy": "P 58%, S 39%", "motion": "stretches P–S"}, {"frequency_cm-1": 612, "symmetry": "B1 (∥ a)", "relative_intensity": 24, "raman_active": true, "kinetic_energy": "P 57%, S 39%", "motion": "stretches P–S"}, {"frequency_cm-1": 620, "symmetry": "A2", "relative_intensity": null, "raman_active": true, "kinetic_energy": "P 63%, S 37%", "motion": "stretches P–S"}]}, "ground_state": {"method": "r²SCAN", "program": "dft", "energy_above_hull_meV_per_atom": 0, "magnetic_order": "none"}, "notes_on_the_results": {"notes": ["The second strongest line, at 282 cm⁻¹, is 93% as strong as the strongest, so a small error could make them change places.", "The Born charges, as means over directions and each element's atoms, are 1.15 for Na, 2.85 for Al, 2.07 for P and −1.36 for S. A line's dipole needn't follow from the mean Born charges, since their principal values run from 0.76 to 1.50 for Na, from 1.55 to 3.66 for Al, from 1.31 to 3.43 for P and from −2.28 to −0.63 for S."]}, "run_times": {"this_property": ["r²SCAN DFPT Γ-point phonons, permittivity and Born charges with their ground state (20 atoms, 24 k-points, further k-points of its own for the field's response): 5 s on one H100 GPU."]}}